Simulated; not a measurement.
{"formula": "SnSbP", "space_group": "Cm", "property": "band gap", "method": {"name": "HSE06, without phonons or spin–orbit coupling, but for the values that name the coupling", "program": "dft", "known_error": "In our tests HSE06 closed several narrow gaps, of up to 0.3 eV, and an optical one of 0.75 eV. A zero can also be false where the real crystal has a lower symmetry."}, "structure": {"cell": {"a": 14.104, "b": 4.371, "c": 5.285, "beta": 99}, "sites": [["Sn", "2a", 0, 0, 0], ["Sn", "2a", 0.2, 0, 0.7303], ["Sb", "2a", 0.3949, 0, 0.5957], ["Sb", "2a", 0.6002, 0, 0.3069], ["P", "2a", 0.7357, 0, 0.0364], ["P", "2a", 0.8671, 0, 0.3044]], "relaxed_in": "r²SCAN+rVV10", "starting_structure": "a calculated one from the Alexandria database"}, "values": {"band_gap_eV": 0.0, "band_gap_with_spin_orbit_eV": 0.0}, "ground_state": {"method": "r²SCAN+rVV10", "program": "dft", "energy_above_hull_meV_per_atom": 98, "band_gap_eV": 0.0, "band_gap_with_spin_orbit_eV": 0.0, "magnetic_order": "none"}, "notes_on_the_results": {"notes": ["When HSE06 is made self-consistent with spin–orbit coupling, there is still no gap."]}, "run_times": {"this_property": ["HSE06 single point with band energies (6 atoms, 100 k-points, bands at 9 k-points): 19 s on 16 vCPUs (AMD EPYC).", "r²SCAN+SOC single point with band energies (6 atoms, 192 k-points, with a search for the band edges over many further k-points): 23 s on 16 vCPUs (Intel Xeon).", "HSE06+SOC single point with band energies (6 atoms, 100 k-points, bands at 4 k-points): 5.4 min on 16 vCPUs (Intel Xeon).", "r²SCAN single point, 2 runs (6 atoms): 10 s (64 k-points) and 47 s (576 k-points) on 4 vCPUs (Intel Xeon).", "r²SCAN single point with band energies (6 atoms, 288 k-points, bands at 404 k-points): 17 s on 16 vCPUs (Intel Xeon).", "Together these used 1.8 vCPU-hours."]}}